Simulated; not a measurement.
{"formula": "ZnSn0.625Ge0.375As2", "space_group": "I-42d", "property": "random alloy", "of": {"alloy": "ZnSn1-xGexAs2", "x": 0.375}, "method": {"name": "r²SCAN+rVV10 on a special quasirandom cell of 96 atoms, at 0 K and without the entropy of mixing; the gap is HSE06's without spin–orbit coupling, self-consistent on one k-point, plus what a dense mesh adds in the end members, and with degenerate band edges averaged", "program": "The DFT code, and icet 4.0 for the arrangement", "known_error": "In our tests on 14 alloys of tetrahedral semiconductors, the gap (with spin–orbit coupling, where that was calculated) was on average 0.2 eV narrower than the measured one (mostly at low temperature); outside the nitrides the bowing was on average 0.1 eV off, and usually too small; and six alloys' interaction parameters lay on average 0.03 eV from those fitted to phase diagrams, usually above."}, "notes": ["The gap with spin–orbit coupling is HSE06's, less the 0.09 eV that the coupling takes from the end members' gaps in r²SCAN+rVV10, in proportion.", "The distances are means over each shared site's 4 nearest atoms."], "values": {"band_gap_eV": 0.85, "band_gap_with_spin_orbit_eV": 0.76, "gap_type": "direct", "valence_top_at": "Γ", "conduction_bottom_at": "Γ", "bowing_at_this_x_eV": 0.18, "end_members_gaps_in_this_structure_eV": {"ZnSnAs2": 0.76, "ZnGeAs2": 1.12}, "mixing_energy_meV_per_atom": 6.4, "interaction_parameter_eV_per_shared_site": 0.11, "formation_energy_eV_per_atom": -0.23, "density_g_per_cm3": 5.49, "volume_Å3_per_atom": 23.94, "volume_above_vegards_law_percent": 0.1, "mean_nearest_neighbour_distances_Å": {"Sn–As": 2.6, "Ge–As": 2.45}}, "structure": {"cell": {"a": 5.766, "c": 11.52}, "sites": [["Zn", "4a", 0, 0, 0], [{"Sn": 0.625, "Ge": 0.375}, "4b", 0, 0, 0.5], ["As", "8d", 0.2351, 0.25, 0.125]], "relaxed_in": "r²SCAN+rVV10", "starting_structure": "one between the relaxed ZnSnAs2 and ZnGeAs2, both begun in the structure of ZnSnAs2, which is a measured one from the Crystallography Open Database"}, "ground_state": {"method": "r²SCAN+rVV10", "program": "dft", "energy_above_hull_meV_per_atom": 6}, "notes_on_the_results": {"notes": ["The structure is the supercell's average, in ZnSnAs2's symmetry, and the atoms lie up to 0.17 Å from its sites. A learned potential took the relaxation's first steps, and DFT finished it.", "The formation energy is relative to hcp Zn, grey Sn, diamond Ge and grey As."]}, "run_times": {"this_property": ["r²SCAN+rVV10 single point, 6 runs (8 atoms): from 6 s (75 k-points) to 12 s (75 k-points, spin-polarised) on 4 vCPUs (AMD EPYC), summing to 54 s.", "r²SCAN+rVV10 relaxation (8 atoms, 5×5×5 k-mesh, 5 steps): 11 s on 4 vCPUs (AMD EPYC).", "r²SCAN+rVV10 single point with band energies, 2 runs (8 atoms, 147 k-points): 7 s (bands at 3 k-points) and 15 s (bands at 70 k-points) on 4 vCPUs (AMD EPYC).", "r²SCAN+rVV10+SOC single point with band energies, 2 runs (8 atoms, 75 k-points): 11 s (bands at 8 k-points) and 13 s (with a search for the band edges over many further k-points) on 16 vCPUs (AMD EPYC).", "The learned potential PET-MAD, first guess at the structure, which DFT may not use (8 atoms): 8 s on 4 vCPUs (AMD EPYC).", "r²SCAN+rVV10 single point, 5 runs (8 atoms): from 12 s (75 k-points, spin-polarised) to 14 s (96 k-points) on 4 vCPUs (AMD EPYC), summing to 64 s.", "r²SCAN+rVV10 relaxation (8 atoms, 5×5×5 k-mesh, 5 steps): 15 s on 4 vCPUs (AMD EPYC).", "r²SCAN+rVV10 relaxation (96 atoms, 2×2×2 k-mesh, 5 steps): 2.1 min on 16 vCPUs (AMD EPYC).", "r²SCAN+rVV10 single point with band energies, 4 runs (8 atoms): from 8 s (12 k-points, bands at 4 k-points) to 12 s (147 k-points, bands at 70 k-points) on 4 vCPUs (AMD EPYC), summing to 38 s.", "r²SCAN+rVV10 single point with band energies (96 atoms, 1 k-point, bands at 1 k-point): 30 s on 16 vCPUs (AMD EPYC).", "The learned potential PET-MAD, relaxations of the shaken end members, with the choice of their supercell (96 atoms): 27 s on 4 vCPUs (Intel Xeon).", "HSE06 single point with band energies, 4 runs (8 atoms, bands at 4 k-points): from 18 s (12 k-points) to 25 s (75 k-points) on 16 vCPUs (AMD EPYC), summing to 87 s.", "icet and the learned potential PET-MAD, search for a special quasirandom structure, and its relaxation to start DFT from (96 atoms): 79 s on 4 vCPUs (AMD EPYC).", "r²SCAN+rVV10+SOC single point with band energies, 2 runs (8 atoms, 12 k-points, bands at 4 k-points): 19 to 20 s each on 4 vCPUs (AMD EPYC).", "HSE06 single point with unfolded bands (96 atoms, 1 k-point, bands at 1 k-point): 17 min on 32 vCPUs (AMD EPYC).", "Together these used 11 vCPU-hours.", "Of these, the runs added for a random alloy's supercell (methods run: r²SCAN+rVV10, a learned potential, HSE06, r²SCAN+rVV10+SOC) used 11 vCPU-hours.", "A calculation may also rest on runs that weren't added for it.", "Its runs, timed or not, include those on its pure end members."]}}